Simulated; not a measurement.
{"formula": "Sr2Pt3InSi4", "space_group": "P-4m2", "property": "orbital make-up of the electronic states", "method": {"name": "r²SCAN, with Löwdin's projections of the states", "program": "our DFT code", "known_error": "In our tests on 61 crystals, our DFT code and VASP agreed within 0.05 eV on a centre and 1 point on a share nine times in ten, but another choice of orbitals often changes a share by 10 to 60% of itself, and typically moves a centre by 0.1 eV, or by 0.3 for an early metal's d and 0.7 for a metal's p."}, "notes": ["Our DFT code projects the states on free atoms' orbitals, made orthogonal by Löwdin's method, and our own script averages over energy, so counts and shares are approximate.", "A shell's centre is the mean energy of the middle 80% of its filled states, over all its element's atoms, and its marks are the means around their 10% and 90% points. Its count includes its share of the bonds, so a formally empty shell has one too.", "Energies are from the Fermi level, and states are counted down to −12 eV, or −17 for In 5s, In 5p and Si 3p. A shell may have gaps between its marks, so its centre is a mean and needn't be a level. Weight in a distant band can pull a mark far out, and the centre too.", "Densities of states are of both spins, and are converged to about 5%, except beside narrow peaks and in dips. Those at the Fermi level are averaged over about 0.1 eV, so beside a steep edge they take in its tail.", "The rest of the states lies in shells that aren't named, such as most elements' outer s, or in no orbital, as between the atoms. Most metals' empty p shells aren't projected on, so their neighbours' counts and shares take in part of that weight.", "The empty d shell of Sr is projected on for the shares, and not for the counts.", "The d shell of Sr is wide enough to take in part of the neighbours' states, so its weight at the Fermi level can be too high.", "These states are calculated without spin–orbit coupling, which would split In 5p and Pt 5d."], "structure": {"cell": {"a": 4.303, "c": 10.362}, "sites": [["Sr", "2g", 0, 0.5, 0.259], ["Pt", "1a", 0, 0, 0], ["Pt", "2g", 0, 0.5, 0.6144], ["In", "1b", 0.5, 0.5, 0], ["Si", "1c", 0.5, 0.5, 0.5], ["Si", "1d", 0, 0, 0.5], ["Si", "2g", 0, 0.5, 0.8493]], "relaxed_in": "r²SCAN", "starting_structure": "a calculated one from the Alexandria database"}, "values": {"filled_shells": {"Pt 5d": {"electrons_per_atom": 9.0, "centre_eV": -4.0, "lower_mark_eV": -6.0, "upper_mark_eV": -1.8}, "In 5s": {"electrons_per_atom": 1.0, "centre_eV": -6.86, "lower_mark_eV": -10.2, "upper_mark_eV": -2.0}, "In 5p": {"electrons_per_atom": 2.3, "centre_eV": -4.29, "lower_mark_eV": -8.9, "upper_mark_eV": -0.9}, "Si 3p": {"electrons_per_atom": 3.0, "centre_eV": -3.49, "lower_mark_eV": -6.9, "upper_mark_eV": -0.6}}, "states_at_the_fermi_level_per_eV_per_atom": 0.35, "mean_states_per_eV_per_atom_in_ranges_from_the_fermi_level": {"−1.5 to 0 eV": 0.47, "−0.3 to 0 eV": 0.37, "0 to 0.3 eV": 0.31, "0 to 1.5 eV": 0.27}, "shares_at_the_fermi_level_percent": {"Si 3p": 42, "Pt 5d": 19, "Sr 4d": 18, "In 5p": 4, "In 5s": 1, "the rest": 15}, "states_at_the_fermi_level_per_eV_per_atom_of_its_element": {"Sr 4d": 0.32, "Pt 5d": 0.23, "In 5s": 0.02, "In 5p": 0.15, "Si 3p": 0.37}}, "ground_state": {"method": "r²SCAN", "program": "our DFT code", "energy_above_hull_meV_per_atom": 36, "magnetic_order": "none"}, "notes_on_the_results": {"notes": ["Within 1.5 eV of the Fermi level the density of states, per eV and atom and averaged over about 0.1 eV, is highest (0.57) at −0.85 eV. Within 1.5 eV of the Fermi level it is lowest (0.21) at the upper end of that range."]}, "run_times": {"this_property": ["Our DFT code, r²SCAN single point with density of states, 2 runs (10 atoms, 256 k-points, 1,575-point k-mesh for the density of states): 16 to 28 s each on 16 vCPUs (AMD EPYC).", "Of these, the runs added for the analysis of the shells (methods run: r²SCAN) used 4.3 vCPU-minutes.", "Of these, the runs added for the analysis of the Fermi level (methods run: r²SCAN) used 7.5 vCPU-minutes.", "A calculation may also rest on runs that weren't added for it."]}}